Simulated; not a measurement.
{"formula": "CaRhPt2B", "space_group": "P4/mmm", "property": "Bader charges", "method": {"name": "r²SCAN, with Bader's analysis of the density", "program": "our DFT code", "known_error": "In our tests on over 100 crystals, our DFT code's and VASP's mean charges of an element differed by 0.01 e in the median, and by about 0.3 e at most, in perchlorates, where our DFT code's match a calculation with all the electrons."}, "notes": ["A Bader charge is not an oxidation state: in a salt it's usually smaller, and in an alloy it also counts how the atoms share the space.", "Our own script averages the atoms' charges, and gives any maximum of the density on a bond between two like atoms of a non-metal or metalloid to those atoms.", "Electrons between the atoms, as in an electride, count as an atom's unless the density has a maximum there.", "The values leave out spin–orbit coupling."], "structure": {"cell": {"a": 4.244, "c": 4.199}, "sites": [["Ca", "1a", 0, 0, 0], ["Rh", "1c", 0.5, 0.5, 0], ["Pt", "2e", 0, 0.5, 0.5], ["B", "1d", 0.5, 0.5, 0.5]], "relaxed_in": "r²SCAN", "starting_structure": "a calculated one from the Alexandria database"}, "values": {"mean_charges_e": {"Ca": 1.39, "Rh": -0.3, "Pt": -0.62, "B": 0.14}, "mean_basin_volumes_Å3": {"Ca": 11.4, "Rh": 17.7, "Pt": 20.2, "B": 6.0}}, "ground_state": {"method": "r²SCAN", "program": "our DFT code", "energy_above_hull_meV_per_atom": 90, "magnetic_order": "none"}, "notes_on_the_results": {"notes": ["The remaining notes are on the crystal's structure and ground state.", "Spin–orbit coupling takes the ground state's density of states at the Fermi level from 0.09 to 0.07 per eV per atom."]}, "run_times": {"this_property": ["Our DFT code, r²SCAN single point with Bader charges (5 atoms, 1,134 k-points): 28 s on 4 vCPUs (Intel Xeon)."]}}